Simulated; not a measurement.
{"formula": "AgZn2", "space_group": "Cm", "property": "optical response and colour of a metal", "method": {"name": "r²SCAN", "program": "dft", "known_error": "In our tests on 21 metals, its reflectance near 633 nm missed the measured one by 4 percentage points in the median, but by 19 to 28 in copper, TiN and AuAl₂, and in an earlier test by 38 in VN."}, "notes": ["The spectrum is that of independent particles, without local fields or spin–orbit coupling. The free electrons' damping isn't calculated, but taken as 0.1 eV. The transitions between bands are smeared by 0.1 eV, and their lifetimes, which would smooth peaks and dips, are left out.", "A reflectance is a flat surface's at normal incidence, and the colour is that of its mirror reflection in daylight. They and ε are means over polarisations. The film is free-standing and has that mean ε, and the sunlight is AM1.5G. The sphere is far smaller than the wavelength, and a value for a range is a mean over photon energy. The dip is the lowest clear local minimum from 390 to 750 nm, and its place is only rough.", "r²SCAN puts the filled d bands of Ag too high, so any transitions from them begin too low, in a true metal by some tenths of an eV.", "The lowest plasmon is taken as the first energy at which ε₁ rises through zero with an ε₂ under 2, or under 5 if that zero is sharp. The strongest peak of energy loss can lie far higher. Over 8 eV ε₁ often grazes zero, so the plasmon can be many eV wide, and another zero could have counted. Its energy hasn't been tested against measurement."], "values": {"unscreened_plasma_energy_of_free_electrons_eV": 8.45, "least_unscreened_plasma_energy_over_polarisations_eV": 7.97, "polarisation_of_plasmon_and_onset": "none, as they are those of the mean ε", "lowest_plasmon_eV": 9.77, "interband_onset_eV": null, "reflectance_percent": {"450 nm": 71, "550 nm": 65, "633 nm": 62, "650 nm": 63}, "permittivity_at_633_nm": {"ε1": -8.0, "ε2": 18}, "dip_in_reflectance": {"wavelength_nm": 630, "reflectance_percent": 62}, "interband_ε2": {"0.5 eV": 77, "0.75 eV": 37, "1 eV": 19, "1.25 eV": 12, "1.5 eV": 9.2, "2 eV": 18, "3 eV": 12, "5 eV": 2.9}, "plasmonic_quality_−ε1/ε2_at_633_nm": 0.44, "colour_CIELAB": {"L*": 85, "a*": 0, "b*": -5, "C*": 5}, "sunlight_absorbed_by_an_opaque_piece_percent": 21, "daylight_through_a_10_nm_film_percent": 19, "width_of_hyperbolic_range_eV": 0.0, "absorption_of_a_small_sphere_in_water_um2_per_um3": {"400 to 700 nm": 12, "700 to 1350 nm": 2.5}, "mean_interband_ε2_from_800_to_2500_nm": 26}, "structure": {"cell": {"a": 10.062, "b": 2.837, "c": 6.548, "beta": 103.27}, "sites": [["Ag", "2a", 0, 0, 0], ["Ag", "2a", 0.3248, 0, 0.6502], ["Zn", "2a", 0.0507, 0, 0.6007], ["Zn", "2a", 0.3817, 0, 0.2683], ["Zn", "2a", 0.6615, 0, 0.3261], ["Zn", "2a", 0.7199, 0, 0.9388]], "relaxed_in": "r²SCAN", "starting_structure": "a calculated one from the Alexandria database"}, "ground_state": {"method": "r²SCAN", "program": "dft", "energy_above_hull_meV_per_atom": 18, "magnetic_order": "none"}, "notes_on_the_results": {"notes": ["The free electrons' plasma energy is 8.45 eV (8.7 at 37° from c, 8.6 along b and 8.0 at 23° from a). With the transitions between bands, the lowest plasmon lies at 9.77 eV, where the mean ε₁ rises through zero and ε₂, with the free electrons' part, is 1.6.", "Up to 8 eV, the mean ε₂ of the transitions between bands has a local peak of 21 at 2.2 eV. It is already over 1 at 0.3 eV, the lowest energy that is looked at, so no onset is given. A clear window, in which it stays under 1 just above the plasmon, is looked for only where the plasmon lies under 5 eV.", "At 633 nm, depending on the polarisation, the reflectance runs from 60 to 63%, a contrast of 3 points.", "The absorption of a small sphere of it in water has no strong, clear peak between 0.5 and 5 eV, but rises to 177 μm² per μm³ by 5 eV. The sphere's plasmon needs ε₁ near −3.5 and a small ε₂.", "The remaining notes are on the crystal's structure and ground state.", "The crystal lies 18 meV per atom above another structure of this formula, one built by analogy with a form of AgBe₂, in space group Fd-3m."]}, "run_times": {"this_property": ["r²SCAN single point with independent-particle optics (6 atoms, 750 k-points, 73 bands, k·p interpolation between the k-points): 2.1 min on 4 vCPUs (AMD EPYC)."]}}